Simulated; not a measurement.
{"formula": "Sc4MnGa3", "space_group": "R-3m", "property": "Bader charges", "method": {"name": "r²SCAN, with Bader's analysis of the density", "program": "our DFT code", "known_error": "In our tests on over 100 crystals, our DFT code's and VASP's mean charges of an element differed by 0.01 e in the median, and by about 0.3 e at most, in perchlorates, where our DFT code's match a calculation with all the electrons."}, "notes": ["Sites are numbered by element in the order of the structure's list, and are given only where an element's atoms differ by 0.05 e or more.", "A Bader charge is not an oxidation state: in a salt it's usually smaller, and in an alloy it also counts how the atoms share the space.", "Our own script averages the atoms' charges, and gives any maximum of the density on a bond between two like atoms of a non-metal or metalloid to those atoms.", "Electrons between the atoms, as in an electride, count as an atom's unless the density has a maximum there.", "The remaining notes are on the crystal's structure and ground state.", "r²SCAN can give a metal moments that are too large, or that the real one lacks, and can choose the wrong order."], "values": {"mean_charges_e": {"Sc": 1.37, "Mn": -0.77, "Ga": -1.57}, "charges_of_unlike_sites_e": {"Ga1": -1.61, "Ga2": -1.56}, "mean_basin_volumes_Å3": {"Sc": 12.4, "Mn": 22.3, "Ga": 26.4}}, "structure": {"cell": {"a": 4.728, "c": 23.409}, "sites": [["Sc", "6c", 0, 0, 0.1273], ["Sc", "6c", 0, 0, 0.3775], ["Mn", "3a", 0, 0, 0], ["Ga", "3b", 0, 0, 0.5], ["Ga", "6c", 0, 0, 0.2565]], "relaxed_in": "r²SCAN", "starting_structure": "a calculated one from the Alexandria database"}, "ground_state": {"method": "r²SCAN", "program": "our DFT code", "energy_above_hull_meV_per_atom": 78, "magnetic_order": "ferromagnetic"}, "run_times": {"this_property": ["Our DFT code, r²SCAN single point with Bader charges (8 atoms, 784 k-points, spin-polarised): 25 s on 16 vCPUs (AMD EPYC)."]}}